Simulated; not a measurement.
{"formula": "GdBiO4", "space_group": "C2/c", "property": "surface energy and band edges", "of": {"face": "(0 1 0)", "termination": "2 O, with Gd at 0.91 Å beneath it as cut"}, "method": {"name": "r²SCAN on a slab, with HSE06 for the band edges that are marked so", "program": "dft", "known_error": "Magnets with a gap are untested, and on ten faces of other crystals ionisation energies were on average 0.8 eV too low in r²SCAN and 0.4 eV off in HSE06, and up to 1.7 and 1.1 too low."}, "notes": ["The slab was started in the crystal's magnetic order, and no other was tried at the face.", "The moments are sizes, for each element's outermost atoms, however deep those lie. Each is within a sphere whose radius is about 0.4 of its atom's shortest bond, so a change in that bond at the face changes the value by that alone.", "The cut breaks 13.8 Gd–O (2.36 Å) bonds per nm², for the two new faces together.", "The slab's atoms weren't shaken in DFT, so any distortion that orders the orbitals at the face may have been missed. In our tests with a U on six faces whose ions have a choice of orbitals, shaking lowered two surface energies, by 12 and 23%.", "The slab is bare and stoichiometric. A learned potential (PET-OMat, with Tb for Gd) chose its cut and starting positions, from which r²SCAN relaxed it, with its middle held. A reconstruction may have been missed.", "The remaining notes are on the crystal's structure and ground state.", "The gap in r²SCAN is typically 20 to 30% too narrow, by our tests.", "r²SCAN can choose the wrong magnetic order, or give one to a crystal that really has none."], "values": {"surface_energy_J_per_m2": 0.97, "ionisation_energy_eV": 7.77, "electron_affinity_eV": 6.58, "ionisation_energy_hse06_eV": 8.59, "electron_affinity_hse06_eV": 6.38, "gap_at_face_eV": 1.19, "tensile_surface_stress_averaged_over_directions_N_per_m": 1.1, "outer_atoms_move_out_from_slab_middle_A": {"O": -0.04}, "moment_within_spheres_of_topmost_atoms_μB": {"Gd": 6.84}, "their_moment_within_spheres_in_the_crystal_μB": {"Gd": 6.87}}, "structure": {"cell": {"a": 7.266, "b": 11.217, "c": 5.268, "beta": 130.63}, "sites": [["Gd", "4e", 0, 0.1359, 0.25], ["Bi", "4e", 0, 0.6015, 0.25], ["O", "8f", 0.1711, 0.2831, 0.6674], ["O", "8f", 0.2429, 0.4719, 0.2311]], "relaxed_in": "r²SCAN", "starting_structure": "a guess, made by putting other elements into another crystal's structure, and relaxing or resizing it with learned potentials", "slab": {"atoms": 36, "thickness_A": 16.8, "surface_cell": {"a": 5.27, "b": 5.54, "gamma": 95.6}}}, "ground_state": {"method": "r²SCAN", "program": "dft", "energy_above_hull_meV_per_atom": 6, "magnetic_order": "antiferromagnetic"}, "notes_on_the_results": {"notes": ["The values leave out spin–orbit coupling, which takes the crystal's gap from 1.19 to 1.22 eV, and can move both band edges.", "The remaining notes are on the crystal's structure and ground state.", "The crystal lies 6 meV per atom above another structure of this formula, one built by analogy with a form of PrBiO₄, in space group P2_1/c."]}, "run_times": {"this_property": ["The learned potential PET-OMat, first guess at the structure, which DFT may not use (12 atoms): 8 s on 4 vCPUs (AMD EPYC).", "The learned potential PET-OMat, screening and relaxations of candidate slabs, 3 runs (at most 96 atoms): from 40 s (1 face) to 7.9 min (13 faces) on 16 vCPUs, summing to 10 min.", "r²SCAN relaxation in a fixed cell, 6 runs (spin-polarised, cell with vacuum): from 29 s (24 atoms, 12 k-points, 7 steps) to 2.8 min (72 atoms, 9 k-points, 9 steps) on 16 vCPUs (AMD EPYC), summing to 10 min.", "r²SCAN single point, 13 runs (spin-polarised): from 18 s (12 atoms, 210 k-points) to 9.1 min (60 atoms, 99 k-points, cell with vacuum) on 16 vCPUs (AMD EPYC), summing to 23 min.", "r²SCAN single point, 4 runs (spin-polarised): from 24 s (12 atoms, 60 k-points) to 46 s (24 atoms, 9 k-points, cell with vacuum) on 4 vCPUs (AMD EPYC), summing to 2.1 min.", "r²SCAN single point with band energies, 3 runs (spin-polarised, cell with vacuum): from 86 s (36 atoms, 16 k-points, bands at 38 k-points) to 5.3 min (72 atoms, 20 k-points, bands at 20 k-points) on 16 vCPUs (AMD EPYC), summing to 10 min.", "r²SCAN single point with band energies (12 atoms, 45 k-points, bands at 1 k-point, spin-polarised): 16 s on 4 vCPUs (AMD EPYC).", "HSE06 single point with band energies (12 atoms, 45 k-points, bands at 2 k-points, spin-polarised): 32 s on 16 vCPUs (AMD EPYC).", "HSE06 single point, 3 runs (spin-polarised, cell with vacuum): from 65 s (24 atoms, 9 k-points) to 4.5 min (48 atoms, 9 k-points) on 16 vCPUs (AMD EPYC), summing to 8.5 min.", "Together these used 17 vCPU-hours.", "These runs were for 4 cuts of its faces together."]}}